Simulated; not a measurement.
{"formula": "Bi2O2(SeO4)", "space_group": "Ccce", "property": "point defect", "of": {"defect": "Dy on Bi's site"}, "method": {"name": "HSE06 supercell at one k-point, with the atoms held where r²SCAN left them after a search in PBEsol, and corrected for its size, with the 4f electrons of Dy held in the core, as many as Dy³⁺ has", "program": "VASP 6.6.1, with our DFT code for the band gap and the permittivities, and pydefect 0.10.1 for the correction", "known_error": "This sort of defect wasn't checked systematically, but donors' levels deeper than 0.1 eV were 0.3 eV from measured ones on average, and anion vacancies' 0.5 eV; any level at which the 4f shell of Dy gains or loses an electron is missing, and so is any charge that needs one."}, "notes": ["Charges from +4 to −2 were calculated, in a supercell of 72 atoms whose images lie 10.0 Å apart. There, at one mean-value k-point, away from Γ, VASP relaxed 24 defect structures with PBEsol, and then, with r²SCAN, the best at each charge that the defect held. A relaxation stops, often at its first step in the second functional, once it is predicted to gain under 4 meV more in the first or 8 meV in the second, and that gain is counted. One that runs out of steps may have up to 50 meV left. The size correction (after Kumagai and Oba) uses a static permittivity of 23 to 63 by axis.", "The 4f electrons of Dy are held in the core, so any band edge, level or trapping that they would bring is left out.", "An electron that might trap itself beside it wasn't sought. This Dy has no valence electron left to give once the defect's charge is 0, so at +2 the further holes are on the host's atoms. Only the nearest neighbours are listed, so longer bonds may be left out.", "In such a compound of Bi, HSE06's gap may be too wide as well as too narrow, and the levels' depths err with it.", "The remaining notes are on the crystal's structure and ground state.", "With spin–orbit coupling a gap in r²SCAN is usually too narrow, so it needn't be nearer the real one than the gap without."], "caution": "Some of these results are doubtful; see the notes after them.", "structure": {"origin_choice": 2, "cell": {"a": 5.727, "b": 15.221, "c": 5.746}, "sites": [["Bi", "8f", 0, 0.5788, 0.25], ["Se", "4a", 0, 0.25, 0.25], ["O", "8h", 0.25, 0, 0.0116], ["O", "16i", 0.1569, 0.1803, 0.4063]], "relaxed_in": "r²SCAN", "starting_structure": "a guess, made by putting other elements into another crystal's structure, and relaxing or resizing it with learned potentials"}, "values": {"host_band_gap_eV": 3.53, "stable_charges": null, "transition_levels": [{"charges": "+2/0", "above_valence_band_eV": null, "below_conduction_band_eV": null}, {"charges": "0/-2", "above_valence_band_eV": null, "below_conduction_band_eV": null}]}, "ground_state": {"method": "r²SCAN", "program": "our DFT code", "energy_above_hull_meV_per_atom": 9, "magnetic_order": "none"}, "notes_on_the_results": {"notes": ["VASP then ran HSE06 on five of the defect's structures and on the perfect cell, with the atoms held. Those are the states that were stable in r²SCAN or might become so, and the hybrid hasn't tested any other charge. The valence-band top is the perfect cell's highest level, moved by r²SCAN's step from its k-point to the true top, and the gap of 3.5 eV is HSE06's by our DFT code. These values leave out spin–orbit coupling, which narrows the ground state's gap by 0.48 eV.", "The study in r²SCAN has these doubts. At a charge of −2, but for the move of the conduction-band bottom to HSE06's, electrons are bound hardly more deeply than in the perfect crystal, if at all, and may lie on the host. So that charge isn't counted. A hole traps itself beside it by 0.56 eV, and in the perfect crystal by 0.65 eV, so the defect hardly binds it, and the energy and levels at a charge of +1 aren't counted. Whether a charge more positive than 0 is stable isn't known, since that turns on an energy that this method can't give. Whether a charge more negative than 0 is stable isn't known, since that turns on an energy that this method can't give. The hybrid ran only on its structures, so a level beside a charge of +1 and −2 isn't settled here either.", "As the Fermi level rises through the gap, the defect's charge seems to go from +2 to 0, then −2. (+2/0) isn't settled, and came out 0.65 eV above the valence-band top and 2.88 eV below the conduction-band bottom. It takes more than one electron at once (negative U), and there the charge +1 lies 0.55 eV higher. (0/−2) isn't settled, and came out 2.64 eV above the valence-band top and 0.89 eV below the conduction-band bottom. It takes more than one electron at once (negative U), and there the charge −1 lies 0.68 eV higher.", "Counting from the valence-band top, the study from r²SCAN's energies, in the same gap, has (+2/+1) at 0.46 eV; (+1/0) at 0.55 eV; (0/−2) at 2.58 eV. That study's energy at a charge of +1 isn't plain r²SCAN's, whose self-interaction tends to spread a carrier. The trapped hole's energy is taken from its orbital, as calculated in the same structure without that carrier. Not all of that study's levels are settled.", "At a charge of 0, it has 8 O at 2.31 to 2.49 Å, where Bi had 8 O at 2.32 to 2.66 Å. At a charge of −2, it has 8 O at 2.21 to 2.53 Å, where Bi had 8 O at 2.32 to 2.66 Å. At a charge of +2, it has 8 O at 2.22 to 2.56 Å, where Bi had 8 O at 2.32 to 2.66 Å, and lies 0.4 Å off the site, and one O atom has moved 1.5 Å off its site, and two O have formed a bond of 1.49 Å.", "At a charge of +2, HSE06 leaves a force of 1.0 eV/Å, net of any in the perfect cell, on an atom, so that state might gain up to some tenths of an eV by relaxing. With self-interaction taken out, the study in r²SCAN traps a hole 0.55 eV from the valence-band top, at a charge of +1. Methods can differ by half an eV or more on such a carrier, even on one structure.", "The remaining notes are on the crystal's structure and ground state.", "Without spin–orbit coupling, a wide gap in r²SCAN of an oxide of Bi is typically within about 10% of the measured edge of absorption."]}, "run_times": {"this_property": ["Our DFT code, r²SCAN single point, 2 runs (18 atoms): 10 s (36 k-points) and 22 s (160 k-points) on 4 vCPUs (AMD EPYC).", "Our DFT code, HSE06 single point with band energies (18 atoms, 36 k-points, bands at 3 k-points): 70 s on 16 vCPUs (AMD EPYC).", "Our DFT code, r²SCAN single point with band energies (18 atoms, 72 k-points, bands at 4 k-points): 17 s on 4 vCPUs (AMD EPYC).", "Our DFT code, r²SCAN DFPT Γ-point phonons, permittivity and Born charges with their ground state (18 atoms, 75 k-points, further k-points of its own for the field's response): 56 s on 16 vCPUs (AMD EPYC).", "pydefect, finite-size charge corrections, 37 runs: 2 to 5 s each on 4 vCPUs (AMD EPYC), summing to 88 s.", "Its runs, timed or not, include those on the perfect crystal, and the semilocal search for the defect's structures."]}}